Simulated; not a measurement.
{"material": "amorphous Ge₃₄Ga₂₀Te₃₀Se₁₆", "nominal_atomic_percent": {"Ga": 20.0, "Ge": 34.0, "Se": 16.0, "Te": 30.0}, "how_its_cells_were_made": "A learned potential (a NEP) cooled 6 melts of about 100 atoms (starting temperature 1200 K) at 0.7 K/ps, under 0.3 GPa, and another, PET-MAD, annealed them. VASP, in r²SCAN+rVV10 without spin, then relaxed each glass's atoms and volume at 0 K. The melts were cooled under a load, which was chosen to bring six trial glasses near their measured densities. So fast a quench leaves more disorder than a real glass has, and the composition may really crystallise or unmix.", "cell": "Number 6 of 6. One cell's values scatter about the glass's.", "atoms_in_the_cell": {"Ga": 20, "Ge": 34, "Se": 16, "Te": 30}, "structure": {"method": "A learned potential's quench, last relaxed in r²SCAN+rVV10 by our DFT code.", "cubic_cell_side_angstrom": 14.049, "positions_angstrom": {"Ga": [[2.3, 8.94, 6.16], [13.36, 10.39, 11.42], [7.08, 8.1, 4.9], [12.77, 2.85, 7.17], [8.52, 5.53, 9.25], [13.11, 8.71, 4.46], [14.04, 4.43, 9.66], [8.17, 1.54, 1.01], [1.49, 3.05, 4.2], [12.13, 2.57, 1.64], [10.17, 9.66, 2.76], [7.32, 4.34, 5.71], [5.58, 7.87, 8.35], [3.09, 3.26, 0.83], [0.21, 4.59, 13.23], [13.39, 0.05, 9.7], [1.97, 5.34, 7.41], [2.71, 12.02, 8.28], [10.06, 1.15, 4.87], [0.73, 5.73, 1.24]], "Ge": [[3.88, 8.38, 3.06], [9.61, 4.92, 13.13], [2.34, 8.43, 13.05], [11.91, 13.48, 4.99], [9.79, 4.88, 5.37], [10.45, 11.3, 9.2], [12.82, 9.6, 6.79], [0.56, 8.21, 0.7], [2.44, 1.98, 7.84], [10.47, 10.4, 6.82], [1.39, 12.25, 13.69], [1.07, 10.52, 1.49], [1.68, 10.51, 11.92], [3.01, 6.41, 11.66], [7.14, 13.96, 11.99], [6.95, 11.99, 13.6], [6.3, 11.66, 8.68], [4.75, 11.41, 1.07], [4.77, 1.23, 7.39], [7.67, 3.49, 12.14], [11.3, 10.98, 0.97], [5.91, 12.85, 2.97], [6.11, 7.64, 13.66], [9.01, 8.42, 6.53], [5.86, 2.27, 5.41], [4.2, 8.9, 0.57], [6.68, 12.31, 5.46], [13.92, 0.3, 13.39], [3.29, 10.45, 10.08], [3.64, 8.02, 9.81], [7.46, 8.7, 11.82], [5.1, 1.32, 3.2], [7.49, 6.89, 1.57], [6.86, 1.81, 8.93]], "Se": [[13.55, 5.16, 7.29], [12.92, 0.34, 1.64], [10.4, 2.83, 6.7], [5.34, 5.83, 12.34], [5.36, 11.28, 10.97], [7.71, 0.58, 5.71], [3.56, 13.2, 14.04], [3.09, 5.47, 1.67], [1.85, 2.74, 12.97], [10.9, 7.81, 4.16], [1.8, 7.67, 8.19], [8.99, 1.37, 12.8], [9.02, 3.32, 10.04], [2.67, 1.53, 2.64], [12.67, 2.43, 9.6], [10.02, 6.37, 7.45]], "Te": [[6.16, 5.28, 8.09], [9.5, 6.92, 11.3], [8.23, 13.1, 1.69], [11.9, 3.34, 13.19], [9.05, 10.67, 12.67], [13.42, 4.36, 3.22], [2.99, 10.97, 3.21], [3.31, 4.48, 5.39], [12.22, 9.07, 9.36], [1.41, 7.49, 4.19], [4.97, 9.31, 6.19], [3.95, 13.12, 6.13], [2.61, 4.03, 9.63], [13.15, 11.05, 3.08], [7.46, 9.4, 2.58], [1.97, 0.09, 9.75], [12.33, 8.91, 13.51], [7.78, 9.23, 8.87], [10.03, 6.35, 1.23], [5.34, 1.62, 11.21], [6.17, 5.9, 3.82], [12.18, 12.83, 11.7], [9.75, 11.72, 4.71], [8.18, 13.47, 9.59], [0.45, 1.28, 5.95], [13.65, 6.29, 11.3], [5.91, 2.91, 1.22], [9.67, 2.82, 2.75], [11.71, 13.38, 7.82], [0.87, 11.21, 6.51]]}}, "density": {"method": "The volume that VASP's r²SCAN+rVV10 gave after the learned potential's quench.", "known_error": "It was about 4% under the measured density in 32 chalcogenide glasses and films.", "g_per_cm3": 5.36}, "thermal_conductivity": {"method": "Calculated by the harmonic theory of Allen and Feldman, in r²SCAN+rVV10 without spin, by our plane-wave PAW DFT code. That relaxed the cell's atoms again at its volume, to 0.003 eV/Å, and found its force constants by perturbation theory, at 420 eV and Γ. They were interpolated to 4×4×4 wavevectors. The long-ranged forces of the Born charges are left out in this cell, where the filled and empty levels at that k-point, which may be a defect's, lie within 0.5 eV, and the levels there are smeared by 0.05 eV. A mode's diffusivity sums its couplings to the others by the heat flux, and we gave that sum's delta function a Gaussian's standard deviation of 0.41 meV, which is four spacings of the lower half of the modes. The modes have Bose–Einstein statistics, and the structure is frozen at every temperature. Anharmonicity, the long free paths of sound waves, any electrons' heat and a film's interfaces are left out.", "known_error": "It usually reads low, and it failed its check on changes. For about 35 chalcogenide glasses and films at room temperature, it gave a median of about 0.75 of the measured value, and 0.6 to 1.15 for eight in ten. Most bulk selenides read about 0.7, as did Ge₂Sb₂Te₅, the best-measured film, while one laboratory's films and two Te-rich glasses mostly read high. It followed the changes among bulk Ge–Ga–Se glasses, but among like tellurides it did worse than assuming none. Other temperatures are unchecked, and many such glasses soften or crystallise below 600 K.", "at_300_k_w_per_m_k": 0.196, "along_x_y_and_z_at_300_k_w_per_m_k": [0.195, 0.185, 0.209], "by_temperature_w_per_m_k": {"100 K": 0.177, "150 K": 0.188, "200 K": 0.193, "250 K": 0.195, "300 K": 0.196, "400 K": 0.198, "500 K": 0.198, "600 K": 0.199}}, "run_times": ["r²SCAN+rVV10 relaxation, perturbation theory and Allen–Feldman sums in our DFT code (100 atoms): 3,331 s on 16 vCPUs (AMD EPYC)."]}